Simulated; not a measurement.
{"formula": "CaAl4Si2O11", "space_group": "Cc", "property": "electric field gradients and quadrupole couplings", "method": {"name": "r²SCAN", "program": "dft", "known_error": "In our tests on 74 crystals, 83 quadrupole couplings of various elements lay typically 10% from the measured ones, and within 25% four times in five, though small ones can be far off."}, "notes": ["The gradients are for atoms at rest. Vzz is the tensor's principal value of largest size. A coupling is the size of eQVzz/h, for the isotope's tabulated quadrupole moment Q (Stone, IAEA, INDC(NDS)-0833, 2021). A site's number counts its element's sites in the structure's order.", "The remaining notes are on the crystal's structure and ground state.", "The gap in r²SCAN is typically 20 to 30% too narrow, by our tests."], "caution": "Some of these results are doubtful; see the notes after them.", "structure": {"cell": {"a": 5.425, "b": 9.386, "c": 12.691, "beta": 90.18}, "sites": [["Ca", "4a", 0.0002, 0.1662, 0.0004], ["Al", "4a", 0.0007, 0.1673, 0.5258], ["Al", "4a", 0.0083, 0.497, 0.1092], ["Al", "4a", 0.2544, 0.251, 0.7572], ["Al", "4a", 0.4956, 0.0026, 0.4045], ["Si", "4a", 0.0026, 0.0019, 0.2575], ["Si", "4a", 0.249, 0.2483, 0.2574], ["O", "4a", 0.0024, 0.3494, 0.5072], ["O", "4a", 0.0116, 0.1634, 0.3317], ["O", "4a", 0.0164, 0.3229, 0.1785], ["O", "4a", 0.2292, 0.4225, 0.0031], ["O", "4a", 0.2302, 0.0822, 0.8346], ["O", "4a", 0.24, 0.087, 0.1802], ["O", "4a", 0.2665, 0.4116, 0.3323], ["O", "4a", 0.2741, 0.4191, 0.6779], ["O", "4a", 0.2751, 0.0779, 0.5106], ["O", "4a", 0.489, 0.1769, 0.3339], ["O", "4a", 0.4948, 0.3352, 0.178]], "relaxed_in": "r²SCAN", "starting_structure": "a calculated one from the Alexandria database"}, "values": {"sites": {"Ca": {"Vzz_1e21_V_per_m2": -1.45, "asymmetry": 0.12, "isotope": "43Ca", "quadrupole_coupling_size_MHz": 1.43, "highest_NQR_line_MHz": 0.306}, "Al1": {"Vzz_1e21_V_per_m2": 5.48, "asymmetry": 0.05, "Vzz_axis": "along c", "isotope": "27Al", "quadrupole_coupling_size_MHz": 19.4, "highest_NQR_line_MHz": 5.83}, "Al2": {"Vzz_1e21_V_per_m2": 0.81, "asymmetry": 0.45, "Vzz_axis": "towards a neighbouring O", "isotope": "27Al", "quadrupole_coupling_size_MHz": 2.86, "highest_NQR_line_MHz": 0.826}, "Al3": {"Vzz_1e21_V_per_m2": 1.37, "asymmetry": 0.13, "Vzz_axis": "at 25° to its shortest bond (to O)", "isotope": "27Al", "quadrupole_coupling_size_MHz": 4.87, "highest_NQR_line_MHz": 1.46}, "Al4": {"Vzz_1e21_V_per_m2": 0.87, "asymmetry": 0.42, "Vzz_axis": "towards a neighbouring O", "isotope": "27Al", "quadrupole_coupling_size_MHz": 3.08, "highest_NQR_line_MHz": 0.895}, "Si1": {"Vzz_1e21_V_per_m2": -2.44, "asymmetry": 0.83}, "Si2": {"Vzz_1e21_V_per_m2": -2.62, "asymmetry": 0.82}, "O1": {"Vzz_1e21_V_per_m2": 3.06, "asymmetry": 0.24, "isotope": "17O", "quadrupole_coupling_size_MHz": 1.9, "highest_NQR_line_MHz": 0.563}, "O2": {"Vzz_1e21_V_per_m2": -4.28, "asymmetry": 0.99, "isotope": "17O", "quadrupole_coupling_size_MHz": 2.65, "highest_NQR_line_MHz": 0.703}, "O3": {"Vzz_1e21_V_per_m2": 5.67, "asymmetry": 1.0, "isotope": "17O", "quadrupole_coupling_size_MHz": 3.51, "highest_NQR_line_MHz": 0.929}, "O4": {"Vzz_1e21_V_per_m2": 3.27, "asymmetry": 0.09, "isotope": "17O", "quadrupole_coupling_size_MHz": 2.03, "highest_NQR_line_MHz": 0.607}, "O5": {"Vzz_1e21_V_per_m2": 5.86, "asymmetry": 0.96, "isotope": "17O", "quadrupole_coupling_size_MHz": 3.62, "highest_NQR_line_MHz": 0.966}, "O6": {"Vzz_1e21_V_per_m2": -8.08, "asymmetry": 0.2, "isotope": "17O", "quadrupole_coupling_size_MHz": 5.0, "highest_NQR_line_MHz": 1.49}, "O7": {"Vzz_1e21_V_per_m2": -8.15, "asymmetry": 0.16, "isotope": "17O", "quadrupole_coupling_size_MHz": 5.04, "highest_NQR_line_MHz": 1.51}, "O8": {"Vzz_1e21_V_per_m2": 5.8, "asymmetry": 0.96, "isotope": "17O", "quadrupole_coupling_size_MHz": 3.59, "highest_NQR_line_MHz": 0.956}, "O9": {"Vzz_1e21_V_per_m2": 3.22, "asymmetry": 0.1, "isotope": "17O", "quadrupole_coupling_size_MHz": 2.0, "highest_NQR_line_MHz": 0.597}, "O10": {"Vzz_1e21_V_per_m2": 5.71, "asymmetry": 1.0, "isotope": "17O", "quadrupole_coupling_size_MHz": 3.54, "highest_NQR_line_MHz": 0.936}, "O11": {"Vzz_1e21_V_per_m2": -3.79, "asymmetry": 0.2, "isotope": "17O", "quadrupole_coupling_size_MHz": 2.34, "highest_NQR_line_MHz": 0.698}}}, "ground_state": {"method": "r²SCAN", "program": "dft", "energy_above_hull_meV_per_atom": 77, "magnetic_order": "none"}, "notes_on_the_results": {"notes": ["By Löwdin's projections, Al1's p orbital along the axis of Vzz holds 0.37 electrons, and the two across it 0.44 each on average; Al3's p orbital along the axis of Vzz holds 0.40 electrons, and the two across it 0.43 each on average; Al4's p orbital along the axis of Vzz holds 0.41 electrons, and the two across it 0.42 each on average. These counts move charge from anions to cations, so they compare only between sites with like neighbours, and to about 0.03 electron. In our tests an imbalance of under 0.2 electron followed the gradient poorly.", "Where the asymmetry is near 1, Vzz's sign and axis say little."]}, "run_times": {"this_property": ["r²SCAN single point with electric field gradients (36 atoms, 120 k-points): 22 s on 16 vCPUs (Intel Xeon).", "r²SCAN single point (36 atoms, 120 k-points): 15 s on 16 vCPUs (AMD EPYC).", "Together these used 9.9 vCPU-minutes."]}}